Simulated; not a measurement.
{"formula": "La2Pt4Al3", "space_group": "Cmce", "property": "Bader charges", "method": {"name": "r²SCAN, with Bader's analysis of the density", "program": "our DFT code", "known_error": "In our tests on over 100 crystals, our DFT code's and VASP's mean charges of an element differed by 0.01 e in the median, and by about 0.3 e at most, in perchlorates, where our DFT code's match a calculation with all the electrons."}, "notes": ["Sites are numbered by element in the order of the structure's list, and are given only where an element's atoms differ by 0.05 e or more.", "A Bader charge is not an oxidation state: in a salt it's usually smaller, and in an alloy it also counts how the atoms share the space.", "Our own script averages the atoms' charges, and gives any maximum of the density on a bond between two like atoms of a non-metal or metalloid to those atoms.", "Electrons between the atoms, as in an electride, count as an atom's unless the density has a maximum there.", "The values leave out spin–orbit coupling."], "structure": {"cell": {"a": 5.753, "b": 15.894, "c": 7.511}, "sites": [["La", "8f", 0, 0.1067, 0.409], ["Pt", "8e", 0.25, 0.4359, 0.25], ["Pt", "8f", 0, 0.1838, 0.0244], ["Al", "4a", 0, 0, 0], ["Al", "8e", 0.25, 0.2722, 0.25]], "relaxed_in": "r²SCAN", "starting_structure": "a calculated one from the Alexandria database"}, "values": {"mean_charges_e": {"La": 1.55, "Pt": -2.1, "Al": 1.77}, "charges_of_unlike_sites_e": {"Pt1": -1.79, "Pt2": -2.42, "Al1": 1.73, "Al2": 1.79}, "mean_basin_volumes_Å3": {"La": 19.9, "Pt": 27.4, "Al": 7.5}}, "ground_state": {"method": "r²SCAN", "program": "our DFT code", "energy_above_hull_meV_per_atom": 56, "magnetic_order": "none"}, "run_times": {"this_property": ["Our DFT code, r²SCAN single point with Bader charges (18 atoms, 320 k-points): 30 s on 16 vCPUs (AMD EPYC)."]}}